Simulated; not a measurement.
{"formula": "YTaO4", "space_group": "P2/c", "property": "vacancy", "of": {"defect": "O vacancy", "site": ["O", "4g", 0.2683, 0.4367, 0.9925], "charge": 0}, "method": {"name": "r²SCAN supercell, relaxed in a fixed cell", "program": "dft", "known_error": "In 25 pure metals the vacancy's energy was 0.3 eV from the measured one on average and up to 1.1 eV off, and O's in twelve oxides 0.8 eV and up to 1.9; no alloy or metallic compound was checked, and of magnetic compounds only two oxides, whose O vacancies were 0.3 and 0.9 eV too high."}, "notes": ["It is in a supercell of 96 atoms that repeats every 10.9 Å.", "In the compound the chemical potential of O is at most its element's, and wherever it is lower, the vacancy costs less by as much.", "Only the neutral defect was calculated, though in a crystal with a gap a charged one may cost less.", "An element's sites are numbered in the order in which the structure lists them.", "The values leave out spin–orbit coupling.", "The remaining notes are on the crystal's structure and ground state.", "In a wide-gap oxide of Ti, V, Nb, Ta, Mo or W, the gap in r²SCAN is typically 0 to 15% below the measured edge of absorption, by our tests."], "structure": {"cell": {"a": 5.115, "b": 5.459, "c": 5.305, "beta": 96.47}, "sites": [["Y", "2e", 0, 0.2339, 0.25], ["Ta", "2f", 0.5, 0.6947, 0.25], ["O", "4g", 0.2513, 0.0841, 0.5994], ["O", "4g", 0.2683, 0.4367, 0.9925]], "relaxed_in": "r²SCAN", "starting_structure": "a measured one from the Crystallography Open Database"}, "values": {"formation_energy_with_its_atom_put_in_its_element_eV": 6.34, "the_same_with_no_atom_moved_eV": 6.45, "element_as": "O₂ molecules", "change_of_net_moment_muB": 0.0}, "ground_state": {"method": "r²SCAN", "program": "dft", "energy_above_hull_meV_per_atom": 0, "magnetic_order": "none"}, "notes_on_the_results": {"notes": ["Of the sites that DFT relaxed, the cheapest is O2.", "Relaxing moves the nearest atoms: 2 Ta by 0.03 Å inwards on average; 1 Y by 0.02 Å outwards.", "The crystal's gap in r²SCAN is 4.59 eV, and the vacancy leaves 2.0 electrons in it, about 2.6 eV above the valence band. Its empty levels lie down to about 0.1 eV under the conduction band.", "A learned potential (PET-OMat) gave DFT its first guesses, and found no other low minimum by pushing the atoms around this vacancy. DFT also started from the undistorted crystal, and that gave the form that counts. Also relaxed: O1, 0.56 eV higher (its largest move is O's 0.20 Å and its highest filled level lies about 3.0 eV above the valence band); O2 from its first guess, 1.92 eV higher (its largest move is O's 0.80 Å, its tightest new contact is Ta–Y at 3.41 Å and its highest filled level lies about 3.8 eV above the valence band)."]}, "run_times": {"this_property": ["The learned potential PET-OMat, relaxations of a supercell with a vacancy (95 atoms, 2 defect positions): 92 s on 16 vCPUs (AMD EPYC).", "r²SCAN relaxation in a fixed cell, 4 runs (9 k-points): from 1.9 min (96 atoms, 4 steps) to 11 min (95 atoms, 15 steps) on 16 vCPUs, summing to 25 min.", "r²SCAN single point, 9 runs (95 atoms): from 32 s (9 k-points) to 5.2 min (9 k-points, spin-polarised) on 16 vCPUs (AMD EPYC), summing to 23 min.", "r²SCAN single point, 2 runs (12 atoms): 4 s (72 k-points) and 6 s (128 k-points) on 4 vCPUs (AMD EPYC).", "Together these used 13 vCPU-hours.", "Its runs, timed or not, include those on the perfect crystal, but not any shared ones behind its element's energy."]}}